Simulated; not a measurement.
{"step": "SiCl4* → SiCl3* + Cl*", "covered_by": "N*, 9 in the cell, or 7.3 a nm²", "face": "tetragonal MoSi₂(112)", "about": "Part of a network of reactions for the thermal atomic layer deposition of MoSi2 on itself. The slab was cut from the crystal at rev-vdW-DF2's lattice (a = 3.215, c = 7.867 Å), and is 8.3 Å thick, with its lowest 57% of atoms held and Si outermost. In rev-vdW-DF2 it had the lowest surface energy of 19 endings of 9 low-index faces that aren't polar, each in its smallest cell, at chemical potentials midway between those of the film's equilibria with its two neighbouring solids. In rev-vdW-DF2's tests of this slab with Cl, CO and an adatom, a finer k-mesh than the energies' moved an energy of adsorption by up to 0.02 eV (1.8%), a wider cell (where the site was the same) by 0.03 eV (2.3%), and more held layers by 0.09 eV (7.4%), where the percentages are of those energies' mean size. Its outer atoms shift off their symmetric places, in patterns that lie within 0.02 eV a cell of one another. The film is taken to be this form of the crystal, though it may grow in another, or be amorphous.", "method": "Plane-wave PAW DFT in our DFT code. rev-vdW-DF2 made the structures and vibrations, from starts that learned potentials proposed, and r²SCAN+rVV10, optB88-vdW and RPBE are single points on those structures. optB88-vdW is close kin to rev-vdW-DF2, so their agreement shows little. RPBE has no dispersion, so it binds large fragments too weakly, to the slab and to each other. A star marks what is adsorbed. Energies are electronic, with no zero-point energy unless they say so. PET-MAD ran with D3 dispersion. The slab is Mo24Si60, with its lowest 48 atoms held, in a cell of 1.24 nm² by 27.5 Å, with a dipole correction. Its k-mesh is 2×2 shifted for structures and 3×3 for energies, which are extrapolated from a Gaussian smearing of 0.2 eV. Each energy had a search for lower electronic states. rev-vdW-DF2's also tested for a magnet, and the other methods have spin only where it found one. In a bond or a structure the slab's atoms are marked (s) and the layer's (l), and z is from the slab's highest atom under the layer alone. Atoms count as bonded within 1.22 times the sum of their covalent radii plus 0.1 Å, and hollows of different stacking aren't told apart. Wavenumbers are with the slab held still, so by the reduced mass the stretch of a bond to one of its atoms is too low, by up to about half where that atom is much the lighter. The layer is held still too, so the stretch of a heavy atom's bond to one of its light atoms can be several times too low. The layer's copies are spectators, and whatever the equation names is added to them. Every structure has that same count, which stay whole on the slab but are arranged anew, and its energy is taken against the layer alone, as its own search arranged it, which needn't be the lowest way. What is added can squeeze the spectators into the rest of a small cell, which can cost more than on a wide face at this coverage. Only a metal atom that is added, bare or in a complex, may bond to spectators, and not if one of its ligands is their like. Any other bond to one counts as another species, and so as another step. Whether such a layer would form, or last at a process's temperature, isn't tested here. Each reactant and product is at its lowest found, in a cell of its own with the whole layer. But SiCl4* was sought by landing the free molecule, so a lower form may lie behind a barrier. A path may pass through such a form, and the values still count from the given one.", "the_layer_alone_in_rev-vdW-DF2": {"copies_by_their_bonds": {"N to 1 Mo and 2 Si": 7, "N to 3 Si": 2}, "it_rebuilds_the_face": "It moves atoms of the slab by up to about 1.4 Å."}, "search": "The learned potential PET-MAD began 18 scans and 40 guesses with the bonds half made, tried tops in 112 further arrangements of the spectators, and refined the lowest. DFT tried 1 of its lowest paths, and a lower one may exist. Moves between sites, of the spectators too, are taken to be faster than the step.", "known_errors": ["Against 15 barriers of small molecules on Ru, Rh, Ir and NiAl, derived from measurements (three are those of functionals that match molecular beams, one of them RPBE), the mean absolute error was 0.41 eV (46% of the mean size) in rev-vdW-DF2, 0.50 (55%) in r²SCAN+rVV10, 0.35 (39%) in optB88-vdW and 0.16 (18%) in RPBE. On average rev-vdW-DF2 put the 7 from the gas 0.56 eV (77%) too low, the 5 splittings on the surface 0.29 eV (31%) too low and the 3 recombinations 0.28 eV (22%) too high. In rev-vdW-DF2, 29 differences between them of over 0.2 eV (0.87 on average) were 58% off, and 86% had the right sign. So rev-vdW-DF2 missed our pass mark (0.2 eV and 25%, with differences under 50% off and 85% right in sign). RPBE met it. Trends between faces are barely tested. No measured case had a halogen, a precursor or a large ligand, or was on Mo or a silicide.", "That check is of clean faces. Among spectators only two values were checked, water's binding among O on Ru and CO's barrier to burning among O on Rh (with 0.44 of a layer, against the measured 0.5), and the mean absolute error was 0.18 eV (20% of the mean size) in rev-vdW-DF2, 0.33 (37%) in r²SCAN+rVV10, 0.18 (21%) in optB88-vdW and 0.27 (30%) in RPBE. These are too few for a pass.", "A lower arrangement may exist. A fragment that is no step's reactant has seldom had such a start.", "Of 161 random states and tops on covered faces, a search twice as long from another seed found one lower by over 0.1 eV for 29 (18%), by 1.12 eV at most, and only a higher one for 25. It found one for 1 of the 2 that had none.", "In 14 random cases with no spin in the narrower cells, VASP's r²SCAN+rVV10 gave the saddles' heights over their two ends within 0.008 eV of this program's on average (1.0% of their mean size), and 0.04 eV at worst."], "outcome": "The top is a saddle that was converged on DFT's forces, with a negative curvature along its mode. DFT relaxations from its two sides gave the structures before and after it. Those could stop at 0.05 eV/Å, so either may be a shelf and no true minimum.", "top_above_the_reactants_eV": {"covered": {"rev-vdW-DF2": 0.72, "r²SCAN+rVV10": 0.94, "optB88-vdW": 0.71, "RPBE": 1.04, "range": "0.33 eV, 39% of their mean size (0.23 eV without RPBE)"}, "clean": {"r²SCAN+rVV10": 0.95, "optB88-vdW": 0.87, "RPBE": 1.13}}, "top_above_the_free_molecule_eV": {"covered": {"rev-vdW-DF2": 0.2, "r²SCAN+rVV10": 0.38, "optB88-vdW": 0.06, "RPBE": 1.31, "range": "1.25 eV, 256% of their mean size (0.32 eV without RPBE)", "signs": "agree"}, "clean": {"r²SCAN+rVV10": 0.53, "optB88-vdW": 0.36, "RPBE": 1.36}}, "top_above_the_products_eV": {"covered": {"rev-vdW-DF2": 1.64, "r²SCAN+rVV10": 1.81, "optB88-vdW": 1.67, "RPBE": 1.74, "range": "0.17 eV, 10% of their mean size (0.17 eV without RPBE)"}, "clean": {"r²SCAN+rVV10": 2.5, "optB88-vdW": 2.33, "RPBE": 2.49}}, "reaction_energy_eV": {"covered": {"r²SCAN+rVV10": -0.87, "optB88-vdW": -0.96, "RPBE": -0.7, "signs": "agree"}, "clean": {"rev-vdW-DF2": -1.45, "r²SCAN+rVV10": -1.54, "optB88-vdW": -1.46, "RPBE": -1.36}}, "rise_of_the_top_from_the_clean_face_eV": {"r²SCAN+rVV10": -0.15, "optB88-vdW": -0.3, "RPBE": -0.04, "signs": "agree"}, "rates": {"about": "By transition-state theory, at kT/h over the highest in free energy of the top and the two sides, with no tunnelling, diffusion or count of equivalent paths. Where two fragments meet, a constant is per site, and is to be multiplied by both coverages. The adsorbate's atoms vibrate harmonically on a rigid slab, with imaginary modes and those under 50 cm⁻¹ raised to that, which understates the entropy of what is loosely bound. They leave out the layer's own vibrations and the entropy of its arrangements.", "°C": [200, 300, 400], "forward": {"rev-vdW-DF2_zero_point_change_to_the_top_eV": -0.02, "rev-vdW-DF2_prefactor_over_the_top_at_300_°C_per_s": "1.3e+12", "log10_rate_constant_per_s": {"rev-vdW-DF2": [4.7, 6.0, 6.9], "r²SCAN+rVV10": [2.3, 4.0, 5.3], "optB88-vdW": [4.8, 6.1, 7.0], "RPBE": [1.2, 3.2, 4.5], "range": [3.6, 2.9, 2.5], "range_without_RPBE": [2.5, 2.1, 1.7]}}, "backward": {"rev-vdW-DF2_zero_point_change_to_the_top_eV": -0.01, "rev-vdW-DF2_prefactor_over_the_top_at_300_°C_per_s": "2.5e+12", "log10_rate_constant_per_s": {"rev-vdW-DF2": [-4.9, -1.9, 0.2], "r²SCAN+rVV10": [-6.8, -3.4, -1.1], "optB88-vdW": [-5.2, -2.2, 0.0], "RPBE": [-6.0, -2.8, -0.5], "range": [1.9, 1.5, 1.3], "range_without_RPBE": [1.9, 1.5, 1.3]}}, "from_the_gas": {"about": "Of an ideal gas that is trapped at every collision, and then either leaves or takes this step, on 15 sites a nm². It assumes a free way to where the path begins, which may be a ready hole in the layer, so the real chance may be orders of magnitude lower.", "collisions_per_site_and_s_at_10_Pa": [6200.0, 5600.0, 5200.0], "log10_chance_per_collision_if_the_way_in_is_free": {"rev-vdW-DF2": [-6.2, -5.6, -5.2], "r²SCAN+rVV10": [-8.1, -7.2, -6.5], "optB88-vdW": [-4.6, -4.3, -4.1], "RPBE": [-18.0, -15.4, -13.5], "range": [13.4, 11.1, 9.4], "range_without_RPBE": [3.5, 2.9, 2.4]}}}, "in_rev-vdW-DF2": {"apart": {"SiCl4*": "it lies clear of the slab", "Cl*": "Cl to 1 Si", "SiCl3*": "Si to 1 Si"}, "along_the_path": {"before": {"eV_against_the_top_on_the_structures_mesh": -0.64, "parting_Cl1–Si2_Å": 2.04, "bonded": "it lies clear of the slab"}, "top": {"eV_against_the_top_on_the_structures_mesh": 0.0, "parting_Cl1–Si2_Å": 2.16, "bonded": "Cl to 1 Si; Si to 1 Si"}, "after": {"eV_against_the_top_on_the_structures_mesh": -1.11, "parting_Cl1–Si2_Å": 3.06, "bonded": "Cl to 1 Si (×2); Si to 1 Si"}}, "at_the_top": {"bonds_to_the_slab_Å": {"Cl1–Si(s)": [2.68], "Si2–Si(s)": [2.74]}, "own_bonds_Å": {"Cl1–Si2": 2.16, "Si2–Cl3": 2.09, "Si2–Cl4": 2.08, "Si2–Cl5": 2.08}, "bader_charge_e": -0.24, "bader_charges_e": {"Cl1": -0.68, "Si2": 2.54, "Cl3": -0.68, "Cl4": -0.7, "Cl5": -0.71}, "work_function_eV": {"the_layer_alone": 5.13, "with_it": 5.57}, "wavenumbers_cm-1": "89i 26 39 52 73 79 124 140 169 210 223 309 458 483 529", "to_the_nearest_spectators_Å": ["Cl1–N(l) 3.23", "Cl3–N(l) 3.48", "Cl1–N(l) 3.52"], "structure_Å": "Cl1 0.00 0.00 2.00; Si2 0.36 -2.04 2.62; Cl3 2.28 -2.84 2.44; Cl4 -1.30 -3.29 2.61; Cl5 0.41 -1.57 4.65; Si(s) 0.77 0.76 -0.46; Si(s) 0.57 -2.62 -0.05; N(l) 1.95 1.89 0.24; N(l) 3.49 -0.65 0.03; N(l) -2.67 -1.12 0.00"}}, "notes": ["In RPBE the reactant lies above the free molecule at this structure, so barriers and rates from that state mean little there."], "doubts": ["Some of these results are doubtful; see the notes after them."], "notes_on_the_results": {"doubts": ["SiCl4*, with the layer, moves an atom of the slab by about 1.35 Å, so it doesn't simply lie on the face as that was cut.", "Cl*, with the layer, moves an atom of the slab by about 1.51 Å, so it doesn't simply lie on the face as that was cut.", "SiCl3*, with the layer, moves an atom of the slab by about 1.12 Å, so it doesn't simply lie on the face as that was cut.", "In rev-vdW-DF2 1 of 5 starts of SiCl3* on the clean face didn't stay as they were. The lowest of those became SiCl2* + Cl*, 0.23 eV below the given state, which may be short-lived.", "The top, with the layer, moves an atom of the slab by about 1.38 Å, so it doesn't simply lie on the face as that was cut."]}, "run_times": ["a search for a fragment's layers with the learned potential PET-MAD (102 atoms): 1,936 s on 16 vCPUs (AMD EPYC).", "anneals by molecular dynamics, and relaxations with a learned potential, and not DFT (93 atoms): 38 s on one shared H100.", "relaxations with a learned potential, and not DFT (93 atoms): 1 s on one shared H100.", "rev-vdW-DF2 relaxation of a slab in our DFT code, 5 runs (93 atoms): 47 to 80 s each on 16 vCPUs (AMD EPYC).", "rev-vdW-DF2 single point on a slab in our DFT code, with a search for lower electronic states, 4 runs (93 to 98 atoms): 23 to 518 s each on 16 vCPUs (AMD EPYC, Intel Xeon).", "a search for a fragment's poses with the learned potential PET-MAD (89 atoms): 481 s on 16 vCPUs (AMD EPYC).", "a search for a step's saddles with the learned potential PET-MAD, 2 runs (89 to 98 atoms): 1,391 to 3,270 s each on 16 vCPUs (AMD EPYC, Intel Xeon).", "a search for a fragment's poses among spectators with the learned potential PET-MAD (98 atoms): 327 s on 16 vCPUs (AMD EPYC).", "rev-vdW-DF2 search for a saddle and its ends in our DFT code, with the learned potential PET-MAD choosing the steps (98 atoms): 492 s on 16 vCPUs (AMD EPYC).", "r²SCAN+rVV10 single point on a slab in our DFT code, with a search for lower electronic states, 2 runs (93 to 98 atoms): 221 to 385 s each on 16 vCPUs (Intel Xeon).", "optB88-vdW single point on a slab in our DFT code, with a search for lower electronic states, 2 runs (93 to 98 atoms): 74 to 110 s each on 16 vCPUs (Intel Xeon).", "RPBE single point on a slab in our DFT code, with a search for lower electronic states, 2 runs (93 to 98 atoms): 85 to 197 s each on 16 vCPUs (Intel Xeon).", "rev-vdW-DF2 force constants of an adsorbate by finite differences in our DFT code (98 atoms): 619 s on 16 vCPUs (AMD EPYC)."]}